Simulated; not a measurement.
{"material": "amorphous SiO₂/largely crystalline HfO₂ with an oxide layer of Dy, at 10.9×10¹⁴ cations/cm²", "family": "thinner and thicker dipole layers between amorphous silica and largely crystalline hafnia", "design": {"dopant": "Dy", "codopant": null, "share": 50, "cations": 12}, "added_cations_1e14_per_cm2": {"Dy": 10.88}, "method": "Learned potentials made this structure. NEP89 quenched the two films, and PET-MAD relaxed them, and then, with every mass set to 25 u, melted the middle of the stack at 5000 K, held it at 3200 K for 4.5 ps, cooled it to 1400 K in 9 ps and then to 100 K, and relaxed it. r²SCAN in our DFT code at 500 eV (PAW, Γ point, dipole correction) then relaxed it for up to 12 steps, towards 0.12 eV/Å. Atoms tagged 0 stayed where the potentials put them, and those tagged 2 moved as one body. The undoped stacks' and crystalline oxides' values were calculated beforehand in our DFT code, with the same PAW files. A threshold shift is the vacuum step of a blank, which is the same stack with a layer of HfO₂, less this stack's. The learned potential is poor for open 4f shells, so it melted Y in place of Dy, and only the DFT relaxation tells the two apart. There Dy is trivalent, with its 4f electrons held in the core, so their levels are left out of the gap. The blank's layer has as many cations as this one. What HSE06 adds to the blank is taken from a blank with eight. No cell was tested for whether bonds still join the silica to the hafnia.", "check_against_measurements": "At this dose the method failed its check. With La, Al and Y, mean shifts from the blank were 0.37 V off, where predicting no shift gives 0.29, though the three came out in the measured order. From the stack with no layer, which wasn't the check's zero, they were 0.20 V off. The measured values were interpolated or scaled from other doses, and the other elements and quantities are unchecked at this one. Measured with Dy alone, in other stacks: about −0.25 V from a 1 nm cap, of which an unknown share reached the interface (Van Elshocht et al., Journal of Vacuum Science and Technology B 27, 209, 2009).", "limits": "There is no silicon channel, gate metal or fixed charge, and the layer was put at the interface by hand. The potentials have no explicit long-range electrostatics. PET-MAD's energies favour large dipoles more than r²SCAN's do, so it probably exaggerates differences between layers. The slab's free faces can set its gap. The melt's height is fixed by an assumed volume for each oxide, which the added thickness mostly repeats.", "note": "This is one small glass. Its step scatters from glass to glass by 0.6 to 1.2 V, depending on the layer, so only the mean of many is a prediction. A state's shares are as our DFT code divides it among the atoms, and another division would give other shares.", "caution": "Some of these results are doubtful; see the notes after them.", "zero_of_the_shifts": "The blank only adds HfO₂ to HfO₂, which should shift nothing, yet its vacuum step lies 0.41 ± 0.05 V from that of the stack with no layer, for an unknown cause. So the zero of these shifts is unsure by about that much, and those from the blank were mostly more negative than the measured ones.", "threshold_shift_of_all_cells_V": {"mean": -0.648, "standard_error": 0.07, "cells": 127, "mean_from_the_stack_with_no_layer": -0.243}, "r2SCAN": {"vacuum_step_hafnia_less_silica_eV": -0.669, "slab_gap_eV": 3.559, "highest_filled_state_shares": {"Si": 0.0, "O": 0.95, "Hf": 0.0, "Dy": 0.05}, "lowest_empty_state_shares": {"Si": 0.06, "O": 0.63, "Hf": 0.09, "Dy": 0.23}, "threshold_shift_V": -1.093, "largest_force_left_eV_per_angstrom": 1.547, "dopants": {"Dy": {"effective_coordination_number": 5.43, "oxygen_bond_angstrom": 2.273, "share_of_its_oxygens_on_Si": 0.37, "share_of_its_oxygens_on_Hf": 0.43}}, "Si_O_Si_bridges": 43, "oxygens_on_one_Si": 10, "O_O_bonds": 0}, "structure_from_the_learned_potentials": {"cell_angstrom": [10.5, 10.5, 30.0], "elements": "Si O O Si O O O O O O O O O O Si O O O O Si O Si O Si O O O Si O O Si O Si Si O O O O O Si O O Si Si Si Si Si O O O O O O Si Si O O O Si Si Si Si O O O O O O Si Si O O O O Hf O O Hf Hf O O Hf O O O O O Hf Hf O O Hf Hf O O Hf O O O O O Hf O O O Hf Hf Hf O O Hf O O O Hf O O O O O O O O Hf O Hf Hf Hf Hf O O O O O O O O Hf Hf Hf Hf O O O O O Dy O O O Dy O Dy Dy O O Dy Dy Dy O O Dy Dy O O Dy O O O Dy Dy O O O", "tags": "100111110011010010000000101011011001100100010100000110010011110011111001221221222221111112221121211121212221121212221122112211212111221212221111111111111111111111111111111111", "positions_angstrom": [[6.029, 5.889, 9.588], [6.033, 1.217, 6.166], [3.886, 8.082, 8.482], [5.758, 7.031, 12.299], [3.137, 0.145, 11.887], [1.561, 7.908, 9.68], [9.989, 0.673, 9.713], [6.726, 4.554, 10.143], [4.447, 2.524, 7.892], [1.002, 2.716, 5.129], [1.021, 4.582, 11.91], [7.654, 2.588, 11.587], [8.086, 0.843, 7.852], [2.191, 7.848, 12.371], [3.244, 1.565, 8.422], [6.092, 9.52, 7.698], [5.573, 6.596, 17.563], [9.304, 9.105, 7.9], [6.905, 5.936, 5.894], [1.547, 9.244, 5.733], [5.449, 5.414, 8.145], [9.769, 4.477, 8.362], [0.288, 3.91, 7.261], [2.596, 6.413, 5.856], [3.778, 0.846, 14.84], [10.462, 9.365, 5.454], [0.875, 1.585, 11.763], [6.982, 0.121, 6.868], [8.058, 9.609, 10.029], [5.148, 6.393, 10.902], [2.14, 1.703, 5.744], [8.935, 4.901, 11.512], [6.947, 8.501, 10.291], [4.805, 9.402, 8.669], [7.857, 9.764, 5.8], [8.916, 3.428, 9.294], [10.373, 6.972, 11.501], [8.753, 5.523, 7.671], [1.642, 5.239, 5.258], [2.541, 1.557, 11.54], [5.622, 3.816, 5.993], [9.032, 7.354, 5.837], [8.516, 5.862, 6.107], [8.135, 1.791, 12.954], [4.952, 2.414, 6.342], [10.282, 0.442, 11.311], [9.152, 8.893, 6.265], [4.192, 6.049, 5.836], [2.104, 0.169, 5.192], [2.278, 7.878, 5.151], [9.487, 4.816, 5.246], [2.857, 1.952, 9.968], [0.39, 9.486, 11.477], [5.515, 5.344, 6.509], [2.284, 7.912, 8.233], [5.503, 9.269, 10.138], [2.138, 6.531, 7.411], [2.01, 1.713, 7.38], [8.899, 10.346, 8.862], [1.104, 8.054, 11.25], [10.476, 5.4, 11.068], [8.049, 3.813, 10.634], [3.814, 0.082, 8.26], [1.738, 9.137, 7.336], [0.145, 5.287, 9.465], [10.272, 6.569, 17.286], [6.989, 7.193, 9.315], [2.976, 2.588, 12.783], [3.483, 2.391, 14.363], [0.465, 4.179, 5.671], [3.65, 2.209, 5.394], [9.013, 8.393, 18.923], [7.363, 10.066, 24.805], [2.116, 3.055, 24.822], [7.734, 8.362, 20.727], [2.116, 10.06, 24.81], [4.559, 6.552, 24.871], [2.421, 8.237, 20.72], [5.988, 3.055, 23.331], [9.803, 3.059, 24.868], [7.363, 3.062, 24.798], [0.743, 10.06, 23.338], [9.805, 6.562, 24.862], [8.837, 8.368, 14.716], [1.187, 4.892, 19.197], [3.836, 8.102, 19.142], [4.072, 10.22, 17.621], [5.038, 3.137, 19.339], [7.74, 4.771, 20.728], [2.115, 6.562, 24.821], [4.559, 3.05, 24.866], [0.745, 3.062, 23.347], [2.436, 4.838, 20.763], [0.236, 3.295, 17.359], [10.128, 4.81, 23.053], [5.046, 9.96, 19.362], [2.152, 8.308, 22.858], [0.995, 10.084, 21.141], [6.263, 10.061, 21.18], [9.135, 1.32, 19.132], [7.4, 8.31, 22.853], [10.296, 6.581, 19.32], [10.126, 8.311, 23.047], [8.821, 6.584, 20.789], [2.155, 4.812, 22.865], [8.658, 8.31, 24.435], [3.407, 1.303, 24.444], [7.635, 1.319, 20.689], [1.042, 6.542, 21.176], [7.401, 4.818, 22.849], [2.286, 1.3, 20.816], [4.558, 10.052, 24.869], [6.319, 6.6, 21.175], [9.804, 10.06, 24.861], [8.654, 1.31, 24.432], [7.398, 1.311, 22.847], [6.91, 1.149, 13.805], [3.57, 6.521, 21.05], [10.127, 1.313, 23.048], [4.872, 1.303, 23.047], [3.929, 2.583, 17.672], [6.396, 8.425, 19.17], [4.877, 4.806, 23.056], [3.407, 8.302, 24.444], [6.263, 3.0, 21.184], [5.096, 6.472, 19.533], [8.655, 4.81, 24.436], [10.282, 10.065, 19.296], [5.989, 10.056, 23.336], [9.078, 4.745, 19.02], [8.8, 10.068, 20.883], [6.316, 5.971, 13.383], [2.151, 1.315, 22.859], [4.875, 8.304, 23.053], [3.526, 10.183, 20.65], [7.365, 6.561, 24.814], [1.013, 3.052, 21.144], [0.746, 6.561, 23.344], [5.994, 6.556, 23.341], [3.41, 4.803, 24.449], [10.299, 3.023, 19.332], [5.518, 8.219, 15.526], [1.328, 1.318, 19.07], [6.327, 4.72, 19.308], [7.683, 6.166, 15.788], [7.04, 10.21, 16.247], [2.387, 4.249, 17.24], [10.078, 5.172, 14.671], [7.169, 7.885, 11.81], [2.198, 8.978, 15.566], [0.147, 8.353, 16.087], [8.795, 3.049, 20.903], [6.015, 1.687, 16.043], [5.64, 5.25, 15.607], [9.116, 2.679, 13.841], [6.088, 1.296, 19.161], [0.577, 3.514, 13.679], [2.323, 0.704, 16.861], [7.214, 8.037, 17.012], [1.085, 8.26, 19.24], [5.034, 8.294, 12.961], [6.909, 9.451, 14.22], [3.241, 9.288, 13.52], [3.556, 2.898, 20.69], [0.325, 10.107, 17.303], [8.588, 6.385, 13.735], [4.759, 3.268, 14.779], [3.786, 4.885, 19.118], [9.005, 0.534, 12.307], [3.817, 7.902, 16.778], [9.018, 4.597, 16.624], [2.137, 2.798, 15.257], [6.97, 3.547, 16.463], [3.381, 5.801, 16.181]]}, "structure_after_r2SCAN": {"cell_angstrom": [10.5, 10.5, 30.0], "elements": "Si O O Si O O O O O O O O O O Si O O O O Si O Si O Si O O O Si O O Si O Si Si O O O O O Si O O Si Si Si Si Si O O O O O O Si Si O O O Si Si Si Si O O O O O O Si Si O O O O Hf O O Hf Hf O O Hf O O O O O Hf Hf O O Hf Hf O O Hf O O O O O Hf O O O Hf Hf Hf O O Hf O O O Hf O O O O O O O O Hf O Hf Hf Hf Hf O O O O O O O O Hf Hf Hf Hf O O O O O Dy O O O Dy O Dy Dy O O Dy Dy Dy O O Dy Dy O O Dy O O O Dy Dy O O O", "tags": "100111110011010010000000101011011001100100010100000110010011110011111001221221222221111112221121211121212221121212221122112211212111221212221111111111111111111111111111111111", "positions_angstrom": [[6.136, 5.842, 9.534], [6.033, 1.217, 6.166], [3.886, 8.082, 8.482], [5.907, 6.773, 12.255], [3.116, 0.001, 11.337], [1.603, 7.883, 9.704], [9.995, 0.662, 9.716], [6.918, 4.529, 10.033], [4.447, 2.524, 7.892], [1.002, 2.716, 5.129], [1.252, 4.399, 11.66], [7.759, 2.556, 11.583], [8.086, 0.843, 7.852], [2.026, 7.829, 12.504], [3.244, 1.565, 8.422], [6.092, 9.52, 7.698], [6.18, 6.429, 17.014], [9.304, 9.105, 7.9], [6.905, 5.936, 5.894], [1.547, 9.244, 5.733], [5.449, 5.414, 8.145], [9.769, 4.477, 8.362], [0.288, 3.91, 7.261], [2.596, 6.413, 5.856], [4.157, 0.706, 14.366], [10.462, 9.365, 5.454], [0.975, 1.481, 11.745], [6.982, 0.121, 6.868], [8.026, 9.637, 10.029], [5.252, 6.234, 10.845], [2.14, 1.703, 5.744], [9.134, 4.755, 11.481], [6.936, 8.497, 10.287], [4.805, 9.402, 8.669], [7.857, 9.764, 5.8], [9.023, 3.348, 9.268], [10.442, 6.82, 11.491], [8.753, 5.523, 7.671], [1.642, 5.239, 5.258], [2.609, 1.487, 11.319], [5.622, 3.816, 5.993], [9.032, 7.354, 5.837], [8.516, 5.862, 6.107], [8.273, 1.839, 12.975], [4.952, 2.414, 6.342], [10.326, 0.39, 11.29], [9.152, 8.893, 6.265], [4.192, 6.049, 5.836], [2.104, 0.169, 5.192], [2.278, 7.878, 5.151], [9.487, 4.816, 5.246], [2.77, 2.116, 9.846], [0.262, 9.377, 11.423], [5.515, 5.344, 6.509], [2.284, 7.912, 8.233], [5.485, 9.244, 10.15], [2.138, 6.531, 7.411], [2.01, 1.713, 7.38], [8.894, 10.344, 8.861], [1.075, 7.998, 11.247], [10.648, 5.278, 10.979], [8.176, 3.75, 10.607], [3.814, 0.082, 8.26], [1.738, 9.137, 7.336], [0.178, 5.33, 9.381], [10.814, 6.364, 16.762], [7.036, 7.201, 9.3], [3.263, 2.454, 12.461], [3.896, 2.268, 13.983], [0.465, 4.179, 5.671], [3.65, 2.209, 5.394], [9.642, 8.193, 18.39], [8.041, 9.886, 24.177], [2.793, 2.875, 24.194], [8.385, 8.17, 20.139], [2.793, 9.879, 24.182], [5.237, 6.372, 24.243], [3.046, 8.082, 20.077], [6.666, 2.875, 22.703], [10.481, 2.878, 24.24], [8.041, 2.882, 24.17], [1.42, 9.88, 22.711], [10.482, 6.382, 24.234], [9.392, 8.127, 14.47], [1.806, 4.665, 18.611], [4.458, 7.98, 18.49], [4.852, 10.139, 16.948], [5.763, 3.026, 18.605], [8.393, 4.582, 20.143], [2.793, 6.382, 24.193], [5.237, 2.87, 24.238], [1.423, 2.881, 22.72], [3.115, 4.644, 20.137], [0.767, 3.068, 16.794], [10.806, 4.629, 22.425], [5.717, 9.779, 18.764], [2.829, 8.127, 22.231], [1.67, 9.884, 20.525], [6.92, 9.903, 20.549], [9.744, 1.138, 18.537], [8.078, 8.129, 22.226], [10.926, 6.378, 18.736], [10.804, 8.131, 22.419], [9.47, 6.384, 20.206], [2.832, 4.632, 22.238], [9.336, 8.13, 23.808], [4.085, 1.122, 23.816], [8.276, 1.14, 20.066], [1.703, 6.361, 20.545], [8.079, 4.637, 22.222], [2.989, 1.149, 20.202], [5.236, 9.872, 24.241], [6.97, 6.464, 20.598], [10.482, 9.88, 24.234], [9.332, 1.13, 23.805], [8.076, 1.13, 22.219], [7.078, 1.112, 13.755], [4.203, 6.361, 20.42], [10.805, 1.133, 22.421], [5.549, 1.123, 22.419], [4.403, 2.359, 17.124], [7.025, 8.208, 18.606], [5.555, 4.626, 22.428], [4.085, 8.122, 23.816], [6.926, 2.821, 20.517], [5.722, 6.336, 18.969], [9.333, 4.629, 23.808], [10.9, 9.882, 18.732], [6.667, 9.876, 22.708], [9.683, 4.515, 18.449], [9.449, 9.896, 20.302], [6.691, 5.656, 13.115], [2.829, 1.134, 22.231], [5.553, 8.123, 22.425], [4.181, 10.022, 20.009], [8.042, 6.381, 24.187], [1.699, 2.866, 20.542], [1.423, 6.38, 22.716], [6.672, 6.376, 22.713], [4.088, 4.623, 23.821], [10.934, 2.814, 18.78], [6.468, 8.03, 15.059], [1.932, 1.097, 18.5], [6.963, 4.649, 18.777], [8.186, 5.761, 15.43], [7.72, 10.057, 15.989], [2.932, 4.104, 16.694], [10.577, 5.056, 14.324], [7.169, 7.915, 11.814], [2.852, 8.94, 15.226], [0.845, 8.076, 15.576], [9.464, 2.849, 20.338], [6.282, 1.298, 15.917], [6.103, 4.959, 15.298], [9.234, 2.749, 13.883], [6.694, 1.119, 18.509], [0.893, 3.325, 13.479], [2.851, 0.514, 16.384], [8.016, 7.736, 16.567], [1.711, 8.073, 18.603], [4.855, 7.756, 12.972], [7.64, 9.423, 13.979], [3.456, 9.328, 13.106], [4.243, 2.728, 20.012], [0.851, 9.905, 16.726], [8.966, 6.177, 13.47], [5.147, 3.144, 14.386], [4.431, 4.725, 18.467], [9.123, 0.54, 12.372], [4.603, 7.8, 16.133], [9.402, 4.148, 16.173], [2.558, 2.623, 14.895], [7.15, 3.253, 16.485], [3.937, 5.714, 15.67]]}, "notes_on_the_results": {"known_limit": "Where our DFT code holds a lanthanide's 4f shell in the core, it uses pslibrary's PAW files with an added f projector. That projector was set by agreement with VASP, so a repeat in VASP isn't wholly independent. "}, "run_times": ["melt and quench of 2 cells with the learned potential PET-MAD, 64 runs (174 atoms): 2,479 to 5,408 s each on 4 vCPUs (AMD EPYC, Intel Xeon).", "r²SCAN relaxation in our DFT code, 127 runs (174 atoms): 151 to 1,354 s each on 16 vCPUs (AMD EPYC, Intel Xeon).", "HSE06 single point in our DFT code, 4 runs (174 atoms): 646 to 1,273 s each on 16 vCPUs (AMD EPYC, Intel Xeon)."]}